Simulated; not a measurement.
{"formula": "LuIrGe", "space_group": "Pnma", "property": "optical response and colour of a metal", "method": {"name": "r²SCAN", "program": "dft", "known_error": "In our tests on 21 metals, its reflectance near 633 nm missed the measured one by 4 percentage points in the median, but by 19 to 28 in copper, TiN and AuAl₂, and in an earlier test by 38 in VN."}, "notes": ["The spectrum is that of independent particles, without local fields or spin–orbit coupling. The free electrons' damping isn't calculated, but taken as 0.1 eV. The transitions between bands are smeared by 0.1 eV, and their lifetimes, which would smooth peaks and dips, are left out.", "A reflectance is a flat surface's at normal incidence, and the colour is that of its mirror reflection in daylight. They and ε are means over polarisations. The film is free-standing and has that mean ε, and the sunlight is AM1.5G. The sphere is far smaller than the wavelength, and a value for a range is a mean over photon energy.", "The lowest plasmon is taken as the first energy at which ε₁ rises through zero with an ε₂ under 2, or under 5 if that zero is sharp. The strongest peak of energy loss can lie far higher. Over 8 eV ε₁ often grazes zero, so the plasmon can be many eV wide, and another zero could have counted. Its energy hasn't been tested against measurement."], "structure": {"cell": {"a": 6.697, "b": 4.215, "c": 7.554}, "sites": [["Lu", "4c", 0.0099, 0.25, 0.1907], ["Ir", "4c", 0.1612, 0.25, 0.5626], ["Ge", "4c", 0.2883, 0.25, 0.8851]], "relaxed_in": "r²SCAN", "starting_structure": "a measured one from the Crystallography Open Database"}, "values": {"unscreened_plasma_energy_of_free_electrons_eV": 2.48, "least_unscreened_plasma_energy_over_polarisations_eV": 1.98, "polarisation_of_plasmon_and_onset": "along c", "lowest_plasmon_eV": 18.16, "interband_onset_eV": null, "reflectance_percent": {"450 nm": 43, "550 nm": 42, "633 nm": 43, "650 nm": 44}, "permittivity_at_633_nm": {"ε1": 7.3, "ε2": 15}, "interband_ε2": {"0.5 eV": 16, "0.75 eV": 28, "1 eV": 21, "1.25 eV": 21, "1.5 eV": 18, "2 eV": 14, "3 eV": 13, "5 eV": 9.3}, "colour_CIELAB": {"L*": 71, "a*": 0, "b*": 0, "C*": 0}, "sunlight_absorbed_by_an_opaque_piece_percent": 53, "daylight_through_a_10_nm_film_percent": 30, "width_of_hyperbolic_range_eV": 0.0, "absorption_of_a_small_sphere_in_water_um2_per_um3": {"400 to 700 nm": 12, "700 to 1350 nm": 5.0}, "mean_interband_ε2_from_800_to_2500_nm": 22}, "ground_state": {"method": "r²SCAN", "program": "dft", "energy_above_hull_meV_per_atom": 0, "magnetic_order": "none"}, "notes_on_the_results": {"notes": ["The free electrons' plasma energy is 2.48 eV (2.0 along a, 2.7 along b and 2.7 along c). The plasmon is given for light polarised along c, where the crystal conducts best. That polarisation's ε₁ first rises through zero at 0.41 eV, but with an ε₂ of 23 that is too damped to count as a plasmon. The lowest zero that is sharp, or has little loss, is the plasmon at 18.16 eV.", "Up to 8 eV, the mean ε₂ of the transitions between bands has a local peak of 28 at 0.8 eV. For light polarised along c, the ε₂ of the transitions between bands is already over 1 at 0.3 eV, the lowest energy that is looked at, so no onset is given. A clear window, in which it stays under 1 just above the plasmon, is looked for only where the plasmon lies under 5 eV.", "At 633 nm, depending on the polarisation, it reflects 46% along a, 44% along b and 40% along c, a contrast of 6 points.", "The absorption of a small sphere of it in water has no strong, clear peak between 0.5 and 5 eV, but rises to 44 μm² per μm³ by 5 eV. The sphere's plasmon needs ε₁ near −3.5 and a small ε₂.", "From 7.56 eV to 8 eV, the highest that is looked at, ε₁ is negative for one polarisation and positive for another, and that is the widest of several such stretches. But to count as hyperbolic it has to be larger in size than ε₂ in both, and no such range is 0.05 eV wide. Within that stretch it comes nearest at 7.88 eV, where ε is 0.26 + 7.4i along a, −1.6 + 9.0i along b and −1.2 + 8.0i along c."]}, "run_times": {"this_property": ["r²SCAN single point with independent-particle optics (12 atoms, 280 k-points, 140-point k-mesh for the optics, 217 bands, k·p interpolation between the k-points): 2.0 min on 4 vCPUs (AMD EPYC)."]}}